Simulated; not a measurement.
{"formula": "C24H20Br2N2O4", "space_group": "P-1", "property": "spin–orbit splittings at the band edges", "method": {"name": "r²SCAN with spin–orbit coupling", "program": "dft", "known_error": "In our tests on 11 semiconductors with no atom heavier than tellurium, r²SCAN's split-off energies were typically 5% under the measured ones (in Carrier and Wei, arXiv:cond-mat/0403409), while its gaps are usually too narrow, and its spin splittings have had only one test against measurement (Sakano et al., arXiv:1205.3005)."}, "notes": ["The bands, and so the gap, were made self-consistent with spin–orbit coupling, with no atom moved.", "The crystal has an inversion, which with time reversal keeps every level twofold, so no band's spins are split.", "Coordinates of k are in the reciprocal axes of the conventional cell.", "The remaining notes are on the crystal's structure and ground state.", "In a crystal of molecules, the gap in r²SCAN+rVV10 was typically 35 to 45% narrower than by G₀W₀ in our tests."], "values": {"r²SCAN_gap_without_the_coupling_eV": 4.16, "r²SCAN_gap_with_the_coupling_eV": 4.16, "valence_top_at": "near k = (−0.23, 0.29, 0.42)", "conduction_bottom_at": "zone-boundary point k = (0.5, 0, 0)", "valence_spin_splitting_meV": 0, "valence_spin_splitting_coefficient_α_eV_Å": 0, "conduction_spin_splitting_meV": 0, "conduction_spin_splitting_coefficient_α_eV_Å": 0}, "structure": {"cell": {"a": 5.595, "b": 7.219, "c": 13.391, "alpha": 94.14, "beta": 99.08, "gamma": 101.85}, "sites": [["C", "2i", 0.0058, 0.0821, 0.3575], ["C", "2i", 0.0808, 0.7791, 0.3945], ["C", "2i", 0.1414, 0.3138, 0.6669], ["C", "2i", 0.1584, 0.9755, 0.4076], ["C", "2i", 0.1888, 0.3988, 0.1675], ["C", "2i", 0.2164, 0.007, 0.705], ["C", "2i", 0.2099, 0.203, 0.1247], ["C", "2i", 0.2784, 0.2557, 0.941], ["C", "2i", 0.2905, 0.2052, 0.7176], ["C", "2i", 0.3464, 0.2194, 0.0383], ["C", "2i", 0.4752, 0.6999, 0.2088], ["C", "2i", 0.493, 0.259, 0.8976], ["H", "2i", 0.0624, 0.2361, 0.3689], ["H", "2i", 0.0236, 0.1156, 0.098], ["H", "2i", 0.0659, 0.3872, 0.224], ["H", "2i", 0.0986, 0.2731, 0.9062], ["H", "2i", 0.1115, 0.4721, 0.1056], ["H", "2i", 0.2, 0.4672, 0.6756], ["H", "2i", 0.3305, 0.0454, 0.4568], ["H", "2i", 0.3027, 0.1337, 0.1844], ["H", "2i", 0.3311, 0.9222, 0.7454], ["H", "2i", 0.318, 0.7558, 0.2286], ["O", "2i", 0.4149, 0.7962, 0.9463], ["O", "2i", 0.4314, 0.5004, 0.2142], ["N", "2i", 0.3219, 0.7719, 0.0371], ["Br", "2i", 0.2871, 0.6318, 0.4635]], "relaxed_in": "r²SCAN+rVV10", "starting_structure": "a measured one from the Crystallography Open Database"}, "ground_state": {"method": "r²SCAN+rVV10", "program": "dft", "energy_above_hull_meV_per_atom": 338, "magnetic_order": "none"}, "notes_on_the_results": {"notes": ["Without the coupling, neither edge is a threefold level that lies clear of the other bands, so no split-off energy is given."]}, "run_times": {"this_property": ["r²SCAN single point, 2 runs (52 atoms): 10 s (24 k-points) and 17 s (84 k-points) on 16 vCPUs (AMD EPYC).", "r²SCAN single point with band energies, 3 runs (52 atoms, 24 k-points): from 10 s (bands at 15 k-points) to 19 s (bands at 111 k-points) on 16 vCPUs (AMD EPYC), summing to 47 s.", "r²SCAN+SOC single point with band energies (52 atoms, 24 k-points, with a search for the band edges over many further k-points): 21 s on 16 vCPUs (AMD EPYC).", "Together these used 25 vCPU-minutes."]}}